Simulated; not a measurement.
{"formula": "ZrTiS6", "space_group": "Pm", "property": "band gap", "method": {"name": "HSE06, without phonons or spin–orbit coupling, but for the values that name the coupling", "program": "dft", "known_error": "In our tests on 150 semiconductors to which it gave 1 to 4 eV, HSE06 missed the measured gap by 0.3 eV on average, and was up to about 1 eV too narrow in ionic ones."}, "notes": ["Coordinates of k are in the reciprocal axes of the conventional cell."], "structure": {"cell": {"a": 5.079, "b": 3.523, "c": 8.921, "beta": 97.37}, "sites": [["Zr", "1a", 0, 0, 0], ["Ti", "1b", 0.4313, 0.5, 0.6927], ["S", "1a", 0.1923, 0, 0.528], ["S", "1a", 0.476, 0, 0.8923], ["S", "1a", 0.5917, 0, 0.5251], ["S", "1b", 0.248, 0.5, 0.1791], ["S", "1b", 0.8409, 0.5, 0.1833], ["S", "1b", 0.9517, 0.5, 0.7878]], "relaxed_in": "r²SCAN+rVV10", "starting_structure": "a calculated one from the Materials Project"}, "values": {"band_gap_eV": 1.48, "gap_type": "indirect, but nearly direct", "valence_top_at": "Γ", "conduction_bottom_at": "zone-boundary point k = (0, 0, 0.5)", "least_direct_gap_eV": 1.5, "least_direct_gap_at": "zone-boundary point k = (0, 0, 0.5)", "band_gap_with_spin_orbit_eV": 1.47}, "ground_state": {"method": "r²SCAN+rVV10", "program": "dft", "energy_above_hull_meV_per_atom": 17, "band_gap_eV": 0.87, "magnetic_order": "none"}, "notes_on_the_results": {"notes": ["The gap with spin–orbit coupling is HSE06's, less the 0.01 eV that the coupling takes from the gap in r²SCAN on this structure."]}, "run_times": {"this_property": ["HSE06 single point with band energies (8 atoms, 108 k-points, bands at 9 k-points): 25 s on 16 vCPUs (AMD EPYC).", "r²SCAN single point, 2 runs (8 atoms): 6 s (72 k-points) and 13 s (252 k-points) on 4 vCPUs (AMD EPYC).", "r²SCAN single point with band energies (8 atoms, 150 k-points, bands at 227 k-points): 10 s on 16 vCPUs (AMD EPYC).", "r²SCAN single point with band energies (8 atoms, 150 k-points, bands at 42 k-points): 13 s on 4 vCPUs (AMD EPYC).", "r²SCAN+SOC single point with band energies (8 atoms, 96 k-points, with a search for the band edges over many further k-points): 21 s on 16 vCPUs (AMD EPYC).", "Together these used 17 vCPU-minutes.", "Of these, the runs added for a study of the band edges with spin–orbit coupling (methods run: r²SCAN, r²SCAN+SOC) used 10 vCPU-minutes.", "A calculation may also rest on runs that weren't added for it."]}}